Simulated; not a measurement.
{"material": "amorphous SiO₂/largely crystalline HfO₂ with an oxide layer of 50% Rb and 50% Zr", "family": "dipole layers between amorphous silica and largely crystalline hafnia", "design": {"dopant": "Rb", "codopant": "Zr", "share": 50}, "added_cations_1e14_per_cm2": {"Rb": 3.63, "Zr": 3.63}, "method": "Learned potentials made this structure. NEP89 quenched the two films, and PET-MAD relaxed them, and then, with every mass set to 25 u, melted the middle of the stack at 5000 K, held it at 3200 K for 4.5 ps, cooled it to 1400 K in 9 ps and then to 100 K, and relaxed it. r²SCAN at 500 eV (PAW, Γ point, dipole correction) then relaxed it for up to 12 steps, towards 0.12 eV/Å. Atoms tagged 0 stayed where the potentials put them, and those tagged 2 moved as one body. The undoped stacks' and crystalline oxides' values were calculated beforehand in the DFT code, with the same PAW files. A threshold shift is the vacuum step of a blank, which is the same stack with a layer of HfO₂, less this stack's.", "check_against_measurements": "This method missed its check: for six elements, differences between mean shifts were 0.32 V off, where 0.25 was allowed and predicting no change gives 0.44. That supports a large change's direction, and not its size. The other quantities are unchecked. No measured shift was compared for Rb. No measured shift was compared for Zr.", "limits": "There is no silicon channel, gate metal or fixed charge, and the layer was put at the interface by hand. The potentials have no explicit long-range electrostatics. PET-MAD's energies favour large dipoles more than r²SCAN's do, so it probably exaggerates differences between layers. The slab's free faces can set its gap. The melt's height is fixed by an assumed volume for each oxide, which the added thickness mostly repeats.", "note": "This is one small glass. Its step scatters from glass to glass by 0.6 to 1.2 V, depending on the layer, so only the mean of many is a prediction. A state's shares are as the DFT code divides it among the atoms, and another division would give other shares.", "zero_of_the_shifts": "The blank only adds HfO₂ to HfO₂, which should shift nothing, yet its vacuum step lies 0.26 ± 0.05 V from that of the stack with no layer, for an unknown cause. So the zero of these shifts is unsure by about that much, and those from the blank were mostly more negative than the measured ones.", "threshold_shift_of_all_cells_V": {"mean": -1.13, "standard_error": 0.084, "cells": 127, "mean_from_the_stack_with_no_layer": -0.869}, "r2SCAN": {"vacuum_step_hafnia_less_silica_eV": -0.147, "slab_gap_eV": 4.343, "highest_filled_state_shares": {"O": 0.95, "Si": 0.0, "Hf": 0.05, "Rb": 0.0, "Zr": 0.0}, "lowest_empty_state_shares": {"O": 0.61, "Si": 0.21, "Hf": 0.06, "Rb": 0.07, "Zr": 0.04}, "threshold_shift_V": -1.402, "largest_force_left_eV_per_angstrom": 0.089, "dopants": {"Rb": {"effective_coordination_number": 5.7, "oxygen_bond_angstrom": 2.977, "share_of_its_oxygens_on_Si": 0.48, "share_of_its_oxygens_on_Hf": 0.48}, "Zr": {"effective_coordination_number": 5.3, "oxygen_bond_angstrom": 2.088, "share_of_its_oxygens_on_Si": 0.56, "share_of_its_oxygens_on_Hf": 0.39}}, "Si_O_Si_bridges": 42, "oxygens_on_one_Si": 11, "O_O_bonds": 0}, "structure_from_the_learned_potentials": {"cell_angstrom": [10.5, 10.5, 29.0], "elements": "O O Si O O O O O O O Si O O O Si Si O O Si Si O O Si Si O O Si O Si Si O Si Si Si Si Si O Si Si O Si O Si O O O O O Si O O O O O O Si O O O O O O O Si O O Si O O O O O Hf O O Hf O O O O O Hf Hf Hf O Hf O O O O Hf O O O Hf O O Hf Hf O O O O O O O Hf O O O Hf Hf Hf O O O O O O O O Hf O O O Hf Hf Hf O Hf O Hf O O Hf O O O O Hf Hf Hf O O Rb O Zr Rb Zr O Rb O O O O O Rb O O Zr O Zr", "tags": "010111010010110100001001011111000111000000000101000011110111110111111000211212212211112222212211112211211212211121122121221121121222211211221221111111111111111111", "positions_angstrom": [[8.918, 8.432, 8.218], [3.211, 0.493, 12.004], [9.775, 1.052, 6.985], [7.924, 10.388, 9.926], [9.827, 8.627, 10.601], [5.538, 1.001, 10.974], [4.837, 8.443, 7.816], [10.285, 9.678, 13.154], [6.283, 1.078, 8.432], [0.777, 1.049, 6.397], [6.715, 8.303, 12.359], [5.702, 6.305, 5.388], [0.908, 0.223, 10.748], [4.9, 6.603, 9.804], [7.134, 6.383, 6.26], [2.49, 10.022, 10.973], [3.78, 4.45, 5.133], [2.109, 9.531, 5.273], [1.842, 8.138, 6.114], [5.511, 2.351, 7.787], [7.607, 7.203, 13.159], [2.535, 3.349, 7.087], [4.111, 5.93, 5.784], [8.753, 3.503, 10.318], [6.579, 3.515, 7.564], [1.798, 8.725, 11.638], [0.425, 1.496, 9.742], [7.558, 2.411, 10.412], [0.231, 9.282, 11.739], [8.436, 8.85, 9.783], [4.159, 5.885, 7.408], [8.142, 3.76, 7.286], [2.794, 3.078, 8.656], [8.854, 2.339, 14.54], [2.704, 4.281, 11.324], [0.377, 3.964, 13.496], [8.94, 2.442, 6.685], [2.239, 0.499, 5.971], [9.228, 8.556, 6.628], [8.087, 7.658, 5.858], [5.133, 6.892, 8.251], [8.111, 5.044, 6.261], [3.501, 2.99, 5.822], [4.367, 2.756, 8.856], [4.866, 2.257, 6.312], [10.182, 2.675, 10.496], [2.849, 6.98, 5.465], [5.981, 5.225, 11.932], [3.508, 9.333, 8.146], [3.264, 0.193, 7.252], [6.653, 6.576, 7.803], [2.259, 8.384, 7.683], [7.286, 8.189, 10.76], [3.42, 5.671, 11.751], [3.697, 3.017, 11.618], [4.427, 1.616, 11.988], [0.204, 7.961, 6.171], [2.417, 4.265, 9.712], [8.645, 4.543, 11.502], [5.16, 7.701, 12.191], [6.585, 9.659, 13.263], [8.373, 0.866, 14.998], [8.663, 4.085, 8.797], [6.825, 1.063, 9.975], [3.388, 9.731, 9.697], [10.098, 2.486, 13.477], [4.902, 6.284, 11.401], [1.877, 1.836, 9.149], [1.348, 4.141, 12.203], [9.102, 10.183, 6.376], [2.8, 1.732, 5.04], [9.939, 0.973, 8.605], [10.424, 8.007, 23.533], [5.123, 10.393, 20.244], [8.766, 2.585, 20.272], [6.924, 2.759, 23.536], [3.525, 5.128, 18.333], [1.677, 4.052, 23.908], [3.424, 1.284, 22.146], [5.17, 7.871, 20.22], [10.422, 9.258, 21.95], [3.424, 2.758, 23.534], [5.086, 1.136, 17.849], [10.389, 8.915, 19.819], [9.196, 3.238, 15.877], [8.482, 6.525, 18.563], [8.674, 1.613, 23.96], [3.424, 6.535, 22.148], [6.925, 6.534, 22.148], [8.672, 9.302, 23.908], [8.674, 5.422, 22.435], [8.664, 10.414, 20.317], [10.425, 6.536, 22.144], [1.673, 1.611, 23.958], [1.709, 1.138, 18.732], [10.442, 10.298, 18.331], [6.953, 0.186, 18.35], [0.05, 3.737, 19.839], [3.424, 8.008, 23.535], [5.173, 1.612, 23.959], [1.716, 10.411, 20.318], [0.358, 4.801, 18.132], [10.423, 1.285, 22.147], [5.856, 2.414, 16.297], [8.546, 7.972, 20.042], [5.174, 6.862, 23.96], [5.133, 6.461, 18.812], [6.923, 9.257, 21.951], [10.423, 4.009, 21.953], [10.315, 7.397, 18.379], [6.835, 9.186, 19.811], [8.8, 1.212, 18.753], [6.925, 8.007, 23.535], [3.565, 7.629, 18.218], [6.679, 5.099, 18.186], [5.17, 4.052, 23.908], [8.67, 4.054, 23.91], [6.506, 5.238, 15.003], [6.924, 1.285, 22.148], [5.326, 2.607, 19.481], [8.676, 6.861, 23.96], [5.174, 0.171, 22.435], [1.709, 7.931, 19.935], [1.663, 5.176, 20.264], [3.424, 4.008, 21.95], [3.536, 3.683, 19.721], [7.017, 3.715, 19.79], [1.672, 0.172, 22.433], [5.211, 5.079, 20.33], [5.174, 5.422, 22.436], [5.173, 9.302, 23.908], [8.672, 0.173, 22.435], [6.923, 4.007, 21.952], [8.743, 5.776, 16.65], [3.467, 9.067, 19.801], [1.672, 9.302, 23.906], [1.502, 6.39, 16.419], [3.262, 2.352, 18.04], [3.424, 9.256, 21.951], [10.424, 2.758, 23.536], [1.758, 6.425, 18.487], [1.673, 5.422, 22.436], [1.672, 6.862, 23.96], [8.691, 5.162, 20.088], [3.892, 4.136, 15.21], [0.033, 2.265, 18.356], [7.572, 5.172, 13.163], [8.969, 8.569, 15.257], [7.282, 4.028, 16.372], [1.288, 3.872, 14.842], [4.503, 7.911, 15.325], [6.777, 7.685, 18.236], [9.795, 5.124, 13.913], [4.893, 1.706, 13.509], [5.265, 10.464, 16.072], [3.359, 10.378, 18.21], [1.611, 0.772, 14.579], [1.791, 2.607, 20.142], [7.49, 3.037, 13.991], [0.1, 5.05, 16.12], [7.697, 2.798, 18.089], [6.288, 0.854, 14.688]]}, "structure_after_r2SCAN": {"cell_angstrom": [10.5, 10.5, 29.0], "elements": "O O Si O O O O O O O Si O O O Si Si O O Si Si O O Si Si O O Si O Si Si O Si Si Si Si Si O Si Si O Si O Si O O O O O Si O O O O O O Si O O O O O O O Si O O Si O O O O O Hf O O Hf O O O O O Hf Hf Hf O Hf O O O O Hf O O O Hf O O Hf Hf O O O O O O O Hf O O O Hf Hf Hf O O O O O O O O Hf O O O Hf Hf Hf O Hf O Hf O O Hf O O O O Hf Hf Hf O O Rb O Zr Rb Zr O Rb O O O O O Rb O O Zr O Zr", "tags": "010111010010110100001001011111000111000000000101000011110111110111111000211212212211112222212211112211211212211121122121221121121222211211221221111111111111111111", "positions_angstrom": [[8.918, 8.432, 8.218], [3.24, 0.46, 12.018], [9.775, 1.052, 6.985], [7.928, 10.35, 9.928], [9.86, 8.61, 10.581], [5.542, 0.95, 10.935], [4.837, 8.443, 7.816], [10.388, 9.511, 13.178], [6.283, 1.078, 8.432], [0.777, 1.049, 6.397], [6.838, 8.234, 12.265], [5.702, 6.305, 5.388], [0.93, 0.198, 10.749], [4.936, 6.58, 9.8], [7.134, 6.383, 6.26], [2.513, 10.014, 10.97], [3.78, 4.45, 5.133], [2.109, 9.531, 5.273], [1.842, 8.138, 6.114], [5.511, 2.351, 7.787], [7.751, 7.17, 13.085], [2.535, 3.349, 7.087], [4.111, 5.93, 5.784], [8.775, 3.468, 10.291], [6.579, 3.515, 7.564], [1.854, 8.676, 11.577], [0.443, 1.465, 9.746], [7.579, 2.38, 10.411], [0.286, 9.195, 11.734], [8.468, 8.825, 9.767], [4.159, 5.885, 7.408], [8.142, 3.76, 7.286], [2.794, 3.078, 8.656], [9.143, 2.167, 14.263], [2.833, 4.272, 11.24], [0.566, 3.808, 13.247], [8.94, 2.442, 6.685], [2.239, 0.499, 5.971], [9.228, 8.556, 6.628], [8.087, 7.658, 5.858], [5.133, 6.892, 8.251], [8.111, 5.044, 6.261], [3.501, 2.99, 5.822], [4.367, 2.756, 8.856], [4.866, 2.257, 6.312], [10.191, 2.649, 10.459], [2.849, 6.98, 5.465], [6.113, 5.181, 11.894], [3.508, 9.333, 8.146], [3.264, 0.193, 7.252], [6.653, 6.576, 7.803], [2.259, 8.384, 7.683], [7.332, 8.076, 10.66], [3.548, 5.622, 11.756], [3.76, 2.97, 11.571], [4.473, 1.573, 11.984], [0.204, 7.961, 6.171], [2.526, 4.328, 9.638], [8.736, 4.548, 11.428], [5.279, 7.644, 12.177], [6.77, 9.65, 13.031], [8.654, 0.7, 14.692], [8.663, 4.085, 8.797], [6.839, 1.034, 9.969], [3.409, 9.748, 9.687], [10.323, 2.325, 13.146], [5.02, 6.232, 11.389], [1.89, 1.842, 9.165], [1.394, 4.146, 11.922], [9.102, 10.183, 6.376], [2.8, 1.732, 5.04], [9.939, 0.973, 8.605], [11.059, 7.718, 23.176], [5.739, 10.135, 19.784], [9.386, 2.284, 19.932], [7.559, 2.47, 23.178], [4.14, 4.845, 17.982], [2.312, 3.764, 23.55], [4.059, 0.995, 21.789], [5.789, 7.608, 19.86], [11.057, 8.97, 21.592], [4.059, 2.469, 23.176], [5.641, 0.797, 17.683], [11.015, 8.662, 19.458], [9.624, 2.987, 15.6], [9.15, 6.224, 18.286], [9.309, 1.325, 23.603], [4.059, 6.246, 21.791], [7.56, 6.245, 21.79], [9.307, 9.014, 23.55], [9.309, 5.133, 22.078], [9.311, 10.125, 19.95], [11.06, 6.248, 21.787], [2.308, 1.323, 23.601], [2.297, 0.874, 18.424], [11.06, 10.045, 17.952], [7.622, -0.133, 17.986], [0.634, 3.446, 19.507], [4.059, 7.719, 23.178], [5.809, 1.323, 23.602], [2.309, 10.103, 19.971], [0.775, 4.619, 17.851], [11.058, 0.996, 21.79], [6.314, 2.177, 16.125], [9.194, 7.678, 19.731], [5.81, 6.573, 23.602], [5.757, 6.195, 18.467], [7.558, 8.969, 21.594], [11.058, 3.72, 21.596], [10.931, 7.183, 18.003], [7.49, 8.884, 19.447], [9.409, 0.941, 18.4], [7.56, 7.718, 23.177], [4.16, 7.341, 17.876], [7.3, 4.824, 17.941], [5.805, 3.764, 23.551], [9.306, 3.765, 23.552], [6.79, 5.08, 14.939], [7.559, 0.996, 21.791], [5.918, 2.333, 19.221], [9.311, 6.573, 23.603], [5.809, -0.117, 22.078], [2.315, 7.628, 19.593], [2.302, 4.869, 19.886], [4.059, 3.719, 21.593], [4.124, 3.421, 19.4], [7.615, 3.423, 19.492], [2.308, -0.117, 22.075], [5.809, 4.816, 19.986], [5.809, 5.133, 22.078], [5.808, 9.013, 23.551], [9.308, -0.116, 22.078], [7.559, 3.718, 21.595], [9.218, 5.58, 16.325], [4.061, 8.764, 19.451], [2.307, 9.014, 23.549], [2.095, 6.051, 16.097], [3.86, 2.067, 17.758], [4.059, 8.968, 21.593], [11.059, 2.469, 23.178], [2.356, 6.138, 18.159], [2.308, 5.134, 22.078], [2.308, 6.573, 23.603], [9.312, 4.864, 19.808], [4.203, 3.893, 15.206], [0.645, 2.023, 17.981], [7.742, 5.146, 13.11], [8.922, 8.437, 15.31], [7.727, 3.772, 16.153], [1.596, 3.638, 14.495], [4.398, 7.815, 15.072], [7.437, 7.392, 17.925], [10.039, 4.969, 13.756], [5.023, 1.639, 13.471], [5.758, 10.192, 15.879], [3.897, 10.078, 17.883], [1.628, 0.61, 14.66], [2.375, 2.321, 19.83], [7.774, 2.937, 13.838], [0.542, 4.857, 15.828], [8.258, 2.512, 17.785], [6.569, 0.75, 14.492]]}, "run_times": ["melt and quench of 2 cells with the learned potential PET-MAD, 64 runs (162 atoms): 2,123 to 4,220 s each on 4 vCPUs (AMD EPYC, Intel Xeon).", "r²SCAN relaxation, 127 runs (162 atoms): 100 to 1,238 s each on 16 vCPUs (AMD EPYC, Intel Xeon).", "HSE06 single point, 4 runs (162 atoms): 411 to 592 s each on 16 vCPUs (AMD EPYC)."]}